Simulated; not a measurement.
{"formula": "LaFe4Sb12", "space_group": "Im-3", "property": "sound speeds, the Debye temperature, and rough estimates of the thermal conductivity", "method": {"name": "Christoffel's equation for sound, starting from the crystal as relaxed in rev-vdW-DF2", "program": "VASP 6.6.1", "run_in": "rev-vdW-DF2", "by_quantity": ["Debye temperature, longitudinal speed of sound, transverse speed of sound: rev-vdW-DF2, from the elastic constants"], "in_general": "The elastic constants, from strained cells in the ground state's own method, give the speeds and the Debye temperature. Cahill's model gives the conductivity of a glass, and Slack's formula a rough one for the crystal, with no scattering calculated and the anharmonicity guessed from Poisson's ratio. In our test on 51 measured crystals, with r²SCAN's elastic constants, Slack's was typically off by a factor of 2.6, either way. The ground state's own program gives the stresses. Our own scripts fit the elastic constants to them, and apply the published formulas."}, "structure": {"cell": {"a": 9.148}, "sites": [["La", "2a", 0, 0, 0], ["Fe", "8c", 0.25, 0.25, 0.25], ["Sb", "24g", 0, 0.1627, 0.3352]], "relaxed_in": "rev-vdW-DF2", "starting_structure": "a calculated one from the Materials Project"}, "values": {"longitudinal_sound_speed_of_a_polycrystal_in_km/s": 4.61, "shear_sound_speed_of_a_polycrystal_in_km/s": 2.71, "Debye_mean_of_the_sound_speeds_in_km/s": 2.99, "highest_sound_speed_in_any_direction_in_km/s": 4.99, "lowest_sound_speed_in_any_direction_in_km/s": 2.43, "acoustic_impedance_of_a_polycrystal_in_MRayl": 36.4, "Debye_temperature_from_the_elastic_constants_in_K": 315, "least_lattice_thermal_conductivity_at_300_K_by_Cahill's_model_in_W/(m_K)": 0.65, "lattice_thermal_conductivity_at_300_K_by_Slack's_formula_in_W/(m_K)": null}, "notes_on_the_results": {"notes": ["Sound, from the elastic constants by VASP's rev-vdW-DF2: in a polycrystal 4.61 km/s lengthwise and 2.71 in shear, from a bulk modulus of 90.2 GPa, a shear modulus of 58.2 GPa and a density of 7.91 g/cm³. Its acoustic impedance is 36.4 MRayl.", "The three waves' speeds in km/s are 4.99, 2.43 and 2.43 along a. Over all directions they range from 2.43 to 4.99.", "Debye temperature: 315 K, from a mean speed of 2.99 km/s, which is over the single crystal's directions and weights the slowest waves most.", "Cahill's model gives 0.65 W/(m K) at 300 K for the conductivity that its lattice would have as a glass, which is roughly the least that it could have.", "In rev-vdW-DF2 it is a metal, whose electrons carry and scatter heat, so Slack's estimate is left out."]}, "run_times": {"this_calculation": ["VASP, check of an input that wasn't run, unfinished, 2 runs: 1 to 2 s each on 32 vCPUs.", "VASP, rev-vdW-DF2 single point (34 atoms, 54 k-points, spin-polarised): 9.8 h on 32 vCPUs (Intel Xeon).", "VASP, rev-vdW-DF2 single point, with its SCF unconverged, 2 runs (34 atoms, 54 k-points, spin-polarised): 8.2 to 8.3 h each on 32 vCPUs (AMD EPYC).", "The learned potential PET-OMat, finite-difference Hessian to precondition DFT's relaxation, 3 runs (17 atoms): 9 to 10 s each on 4 vCPUs (Intel Xeon), summing to 29 s.", "VASP, rev-vdW-DF2 relaxation in a fixed cell for the elastic constants, 3 runs (17 atoms, 8×8×8 k-mesh, spin-polarised): from 24 min (2 steps) to 4.3 h (3 steps) on 32 vCPUs, summing to 7.8 h.", "Together these used 1093 vCPU-hours."]}}